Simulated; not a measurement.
{"formula": "Cu2GeSe3", "space_group": "Cc", "property": "Seebeck coefficient against doping and temperature", "of": {"carriers": "electrons"}, "method": {"name": "Boltzmann equation at a constant relaxation time, on r²SCAN's bands with spin–orbit coupling", "program": "The DFT code and BoltzTraP2 26.3.1", "known_error": "In our tests on six undoped semimetals at 300 K, it had the wrong sign in four, and missed the measured coefficients by 9 to 177 μV/K. In later tests with the DFT code on ScAs and WSi₂, whose bands overlap by over 1 eV, it had the right signs, and missed their small coefficients by up to 7 μV/K. In our tests on 18 doped crystals with gaps under 1 eV in r²SCAN, it missed 76 measured coefficients by 24 μV/K in the median, and nine in ten by under 100."}, "notes": ["BoltzTraP2 interpolated the bands from 523 k-points that symmetry leaves distinct, and misses further points near the edges by about 2 meV.", "The undoped values hang on the gap, and the coefficient above all on the assumption that electrons and holes have the same relaxation time.", "Each mass is that of one parabolic band with as many electrons and the same conductivity or Seebeck coefficient. Those are of the electrons alone, and count the undoped crystal's own among them.", "The values without an axis are for grains of all orientations side by side. In so low a symmetry the axes are the conductivity's principal ones, which are found anew at each doping and temperature.", "While one sign of carrier conducts, the coefficient depends on how the relaxation time changes with energy, and not on its length. The second set of values has scattering in proportion to the density of states, which in doped crystals missed measurements by more, nearly always falling short, and sometimes had the wrong sign.", "Doping only moves the Fermi level in the static crystal's bands, which is crude at 10²¹ per cm³. Phonon drag and polarons are left out, and whether the crystal can be so doped or so heated isn't calculated.", "The remaining notes are on the crystal's structure and ground state.", "r²SCAN puts Cu's and Ag's filled d levels too high, so such a compound's gap is typically 0.6 to 1.1 eV too narrow, and can close."], "caution": "Some of these results are doubtful; see the notes after them.", "structure": {"cell": {"a": 6.784, "b": 11.822, "c": 6.826, "beta": 109.16}, "sites": [["Cu", "4a", 0, 0.0842, 0], ["Cu", "4a", 0.0117, 0.2521, 0.5025], ["Ge", "4a", 0.0228, 0.4129, 0.0196], ["Se", "4a", 0.3798, 0.0847, 0.1314], ["Se", "4a", 0.3851, 0.2498, 0.6321], ["Se", "4a", 0.3931, 0.4151, 0.1281]], "relaxed_in": "r²SCAN", "starting_structure": "a measured one from the Crystallography Open Database"}, "values": {"net_doping_per_cm3": [1e+18, 1e+19, 1e+20, 1e+21], "seebeck_coefficient_microvolt_per_K": {"300 K": [-84, -139, -86, -35], "600 K": [-45, -87, -150, -64], "900 K": [-27, -40, -125, -88]}, "seebeck_coefficient_with_scattering_by_density_of_states_microvolt_per_K": {"300 K": [-93, -15, 5, -8], "600 K": [-57, -49, -5, -6], "900 K": [-44, -43, -27, -3]}, "seebeck_coefficient_by_axis_microvolt_per_K": {"best conducting": {"300 K": [-33, -124, -92, -40], "600 K": [2, -47, -159, -68], "900 K": [-8, -22, -128, -90]}, "second": {"300 K": [-168, -161, -76, -24], "600 K": [-114, -138, -134, -56], "900 K": [-49, -59, -111, -85]}, "third": {"300 K": [-131, -145, -87, -32], "600 K": [-89, -122, -149, -59], "900 K": [-49, -61, -133, -83]}}, "conductivity_over_relaxation_time_1e18_per_ohm_m_s": {"300 K": [0.57, 1.4, 8.1, 40], "600 K": [2.5, 2.7, 7.1, 38], "900 K": [6.0, 6.1, 8.0, 34]}, "conductivity_over_relaxation_time_by_axis_1e18_per_ohm_m_s": {"best conducting": {"300 K": [0.97, 2.1, 12, 70], "600 K": [4.1, 4.2, 11, 65], "900 K": [9.7, 9.8, 12, 58]}, "second": {"300 K": [0.38, 1.2, 6.9, 26], "600 K": [1.8, 2.1, 5.7, 24], "900 K": [4.5, 4.6, 6.1, 22]}, "third": {"300 K": [0.37, 1.0, 5.9, 25], "600 K": [1.6, 1.8, 5.1, 24], "900 K": [3.9, 4.0, 5.4, 22]}}, "undoped_seebeck_coefficient_microvolt_per_K": {"300 K": -46, "600 K": -40, "900 K": -25}, "undoped_seebeck_coefficient_with_scattering_by_density_of_states_microvolt_per_K": {"300 K": -103, "600 K": -58, "900 K": -44}, "undoped_seebeck_coefficient_by_axis_microvolt_per_K": {"best conducting": {"300 K": 10, "600 K": 8, "900 K": -6}, "second": {"300 K": -148, "600 K": -111, "900 K": -48}, "third": {"300 K": -105, "600 K": -84, "900 K": -47}}, "undoped_conductivity_over_relaxation_time_1e18_per_ohm_m_s": {"300 K": 0.53, "600 K": 2.5, "900 K": 6.0}, "undoped_conductivity_over_relaxation_time_by_axis_1e18_per_ohm_m_s": {"best conducting": {"300 K": 0.94, "600 K": 4.1, "900 K": 9.7}, "second": {"300 K": 0.33, "600 K": 1.8, "900 K": 4.5}, "third": {"300 K": 0.33, "600 K": 1.6, "900 K": 3.9}}, "undoped_carriers_of_each_sign_per_cm3": {"300 K": 2.2e+18, "600 K": 1.8e+19, "900 K": 6.3e+19}, "fermi_level_above_the_conduction_band_bottom_eV": {"300 K": [0.02, 0.07, 0.19, 0.39], "600 K": [0.04, 0.05, 0.15, 0.38], "900 K": [0.05, 0.06, 0.11, 0.36]}, "conductivity_mass_in_electron_masses": {"300 K": [0.16, 0.2, 0.35, 0.7], "600 K": [0.32, 0.32, 0.41, 0.75], "900 K": [0.48, 0.48, 0.52, 0.83]}, "seebeck_mass_in_electron_masses": {"300 K": [0.2, 0.28, 0.65, 1.2], "600 K": [0.51, 0.53, 0.73, 1.1], "900 K": [0.78, 0.78, 0.85, 1.0]}, "highest_power_factor_over_relaxation_time_1e10_W_per_m_K2_s": {"300 K": 6.6, "600 K": 20, "900 K": 31}, "doping_at_that_power_factor_per_cm3": {"300 K": 3e+20, "600 K": 3e+20, "900 K": 5e+20}, "seebeck_coefficient_at_that_power_factor_microvolt_per_K": {"300 K": -63, "600 K": -107, "900 K": -119}, "with_a_coefficient_of_at_least_100_microvolt_per_K": {"highest_power_factor_over_relaxation_time_1e10_W_per_m_K2_s": {"300 K": 5.3}, "doping_at_that_power_factor_per_cm3": {"300 K": 6e+19}, "seebeck_coefficient_at_that_power_factor_microvolt_per_K": {"300 K": -100}}, "gap_of_these_bands_eV": 0.04}, "ground_state": {"method": "r²SCAN", "program": "dft", "energy_above_hull_meV_per_atom": 12, "magnetic_order": "none"}, "notes_on_the_results": {"notes": ["The undoped crystal's own electrons and holes change the coefficient by 10 μV/K or more up to 10¹⁸ per cm³ at 300 K, up to 10²⁰ at 600 K and up to 10²⁰ at 900 K, and the second set's often at heavier doping and lower temperature too. Those values hang on the gap, and on giving electrons and holes the same relaxation time. r²SCAN usually makes a gap too narrow. HSE06 gives these bands a gap of 0.42 eV.", "The bands have a gap of 0.04 eV, against a gap of 0.07 eV without spin–orbit coupling. A narrow gap or an overlap can change much with the method, and these results with it.", "Within 0.3 eV of their bottom, the conduction bands have minima at Γ (one valley), at a point near k = (0.33, 1, −0.35) (2 valleys, with one spin, 0.08 eV higher), at a point near k = (0.33, 1, −0.37) (2 valleys, with one spin, 0.12 eV higher) and at the zone-boundary point k = (0, 1, 0) (one valley, 0.18 eV higher). Here k is in the reciprocal axes of the conventional cell. Valleys with a barrier of under 15 meV between them count as one. Where the coupling parts the spins, a valley that is named for a point may lie beside it.", "The highest power factor is sought among the dopings of 10¹⁷ to 10²¹ per cm³ that give the coefficient the carriers' own sign, and leave the Fermi level within 0.5 eV of the gap. At 300 K its coefficient is under 100 μV/K in size, so the carriers' own conduction of heat would leave a poor thermoelectric."]}, "run_times": {"this_property": ["r²SCAN+SOC single point with band energies, 6 runs (12 atoms, 6×6×6 k-mesh): from 90 s (bands at 55 k-points) to 2.5 min (bands at 127 k-points) on 16 vCPUs (AMD EPYC), summing to 12 min.", "BoltzTraP2, band interpolation and Boltzmann transport (12 atoms, 14 bands, 523 irreducible k-points): 33 s on 4 vCPUs (AMD EPYC).", "BoltzTraP2, band interpolation and search for valleys (12 atoms, 14 bands, 523 irreducible k-points): 27 s on 4 vCPUs (AMD EPYC).", "Together these used 3.3 vCPU-hours."]}}